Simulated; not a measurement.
{"formula": "Cs3Sb2Cl9", "space_group": "P-3m1", "property": "band gap", "method": {"name": "HSE06, without phonons or spin–orbit coupling, but for the values that name the coupling", "program": "dft", "known_error": "In our tests on 31 oxides and halides of Zn, Cd, Ga, In, Ge, Sn or Sb, HSE06's gap was nearly always narrower than the measured one, by 0.55 eV on average."}, "notes": ["HSE06's band edges were sought on its k-mesh, at points where the ground state's bands lie at or near their edges, and where its own levels pointed to a narrower gap. So a place that symmetry doesn't fix is usually taken from those bands, and is only rough.", "The change that spin–orbit coupling makes to the gap is from HSE06 made self-consistent with it.", "Coordinates of k are in the reciprocal axes of the conventional cell."], "values": {"band_gap_eV": 2.9, "gap_type": "indirect", "valence_top_at": "Γ", "conduction_bottom_at": "near k = (0, 0.17, 0.42)", "least_direct_gap_eV": 2.99, "least_direct_gap_at": "Γ", "band_gap_with_spin_orbit_eV": 2.63, "least_direct_gap_with_spin_orbit_eV": 2.8}, "measured": ["Measured: optical gap 3.09 eV (powder).", "Measured on Cs3Sb2Cl9 (orthorhombic beta phase, Pnma): optical gap 2.86 eV (UV-vis absorption).", "Measured: optical gap 2.86 eV (295 K, UV-vis absorption).", "Measured on Cs3Sb2Cl9 (orthorhombic beta phase, Pnma): optical gap 2.98 eV (UV-vis diffuse reflectance)."], "structure": {"cell": {"a": 7.497, "c": 9.232}, "sites": [["Cs", "1a", 0, 0, 0], ["Cs", "2d", "1/3", "2/3", 0.3311], ["Sb", "2d", "1/3", "2/3", 0.8094], ["Cl", "3e", 0.5, 0, 0], ["Cl", "6i", 0.1714, 0.8286, 0.6611]], "relaxed_in": "r²SCAN+rVV10", "starting_structure": "a measured one from the Crystallography Open Database"}, "ground_state": {"method": "r²SCAN+rVV10", "program": "dft", "energy_above_hull_meV_per_atom": 0, "band_gap_eV": 2.44, "band_gap_with_spin_orbit_eV": 2.18, "magnetic_order": "none"}, "notes_on_the_results": {"notes": ["The remaining notes are on the crystal's structure and ground state.", "The crystal's relaxation began in space group P321 with 14 atoms in the primitive cell, and ended within 0.03 Å of the higher symmetry of space group P-3m1."]}, "run_times": {"this_property": ["HSE06 single point with band energies, 2 runs (14 atoms, 18 k-points): 24 s (bands at 1 k-point) and 28 s (bands at 3 k-points) on 16 vCPUs (AMD EPYC).", "HSE06+SOC single point with band energies (14 atoms, 18 k-points, bands at 1 k-point): 2.0 min on 32 vCPUs (AMD EPYC).", "Together these used 79 vCPU-minutes."]}}